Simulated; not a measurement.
{"formula": "Co2FeS4", "space_group": "Fd-3m", "property": "band gap", "method": {"name": "HSE06, without phonons or spin–orbit coupling", "program": "dft", "known_error": "In our tests on 44 magnetic insulators of 3d metals, HSE06 missed the measured gap, mostly an edge of absorption, by 0.7 eV on average, and was usually too wide."}, "notes": ["If this gap lies between the filled and the empty d levels of Co, HSE06 may overstate it, since in pyrite it sets such levels over 1 eV farther apart than GW does (Zhang and Jiang, 2021, Front. Chem. 9, 747972).", "HSE06's band edges were sought on its k-mesh, at points where the ground state's bands lie at or near their edges, and where its own levels pointed to a narrower gap. So a place that symmetry doesn't fix is usually taken from those bands, and is only rough.", "HSE06 can open a false gap in a magnetic chalcogenide, pnictide or intermetallic compound of V, Cr, Fe, Co or Ni that is really a metal, or make a real gap far too wide: in one of our tests three times the measured one.", "Coordinates of k are in the reciprocal axes of the conventional cell.", "The remaining notes are on the crystal's structure and ground state.", "r²SCAN's large moments can open a gap in a chalcogenide or pnictide of Fe, Co or Ni that is really a metal, as FeSe is, though a real gap may also be over twice as wide.", "r²SCAN can choose the wrong magnetic order, or give one to a crystal that really has none."], "caution": "The crystal's structure or ground state is in some doubt; see the notes after the results.", "structure": {"origin_choice": 2, "cell": {"a": 9.522}, "sites": [["Co", "16c", 0, 0, 0], ["Fe", "8b", 0.375, 0.375, 0.375], ["S", "32e", 0.2371, 0.2371, 0.2371]], "relaxed_in": "r²SCAN", "starting_structure": "a calculated one from the Open Quantum Materials Database"}, "values": {"band_gap_eV": 1.4, "gap_type": "indirect", "valence_top_at": "L", "conduction_bottom_at": "X", "least_direct_gap_eV": 1.94, "least_direct_gap_at": "near k = (0.51, 0.51, 0)"}, "ground_state": {"method": "r²SCAN", "program": "dft", "energy_above_hull_meV_per_atom": 21, "band_gap_eV": 0.11, "magnetic_order": "antiferromagnetic", "kind_of_order_is_decided_in_this_method": false}, "notes_on_the_results": {"notes": ["The remaining notes are on the crystal's structure and ground state.", "The magnetic order is undecided, since the states that were compared may fill their orbitals differently.", "A distortion to a lower symmetry strains the crystal by up to 0.5% and shifts atoms by up to 0.01 Å, which is averaged out in the structure that is given."]}, "run_times": {"this_property": ["HSE06 single point with band energies (14 atoms, 3×3×3 k-mesh, bands at 6 k-points, spin-polarised): 57 s on 16 vCPUs (AMD EPYC)."]}}